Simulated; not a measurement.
{"material": "amorphous SiO₂/largely crystalline HfO₂ with an oxide layer of 50% Li and 50% Sc", "family": "dipole layers between amorphous silica and largely crystalline hafnia", "design": {"dopant": "Sc", "codopant": "Li", "share": 50}, "added_cations_1e14_per_cm2": {"Li": 3.63, "Sc": 3.63}, "method": "Learned potentials made this structure. NEP89 quenched the two films, and PET-MAD relaxed them, and then, with every mass set to 25 u, melted the middle of the stack at 5000 K, held it at 3200 K for 4.5 ps, cooled it to 1400 K in 9 ps and then to 100 K, and relaxed it. r²SCAN at 500 eV (PAW, Γ point, dipole correction) then relaxed it for up to 12 steps, towards 0.12 eV/Å. Atoms tagged 0 stayed where the potentials put them, and those tagged 2 moved as one body. The undoped stacks' and crystalline oxides' values were calculated beforehand in the DFT code, with the same PAW files. A threshold shift is the vacuum step of a blank, which is the same stack with a layer of HfO₂, less this stack's.", "check_against_measurements": "This method missed its check: for six elements, differences between mean shifts were 0.32 V off, where 0.25 was allowed and predicting no change gives 0.44. That supports a large change's direction, and not its size. The other quantities are unchecked. No measured shift was compared for Li. Measured with Sc alone, in other stacks: −0.05 V for a whole film of its oxide, with fixed charge taken out (Adachi et al., ECS Transactions 11(4), 157, 2007).", "limits": "There is no silicon channel, gate metal or fixed charge, and the layer was put at the interface by hand. The potentials have no explicit long-range electrostatics. PET-MAD's energies favour large dipoles more than r²SCAN's do, so it probably exaggerates differences between layers. The slab's free faces can set its gap. The melt's height is fixed by an assumed volume for each oxide, which the added thickness mostly repeats.", "note": "This is one small glass. Its step scatters from glass to glass by 0.6 to 1.2 V, depending on the layer, so only the mean of many is a prediction. A state's shares are as the DFT code divides it among the atoms, and another division would give other shares.", "zero_of_the_shifts": "The blank only adds HfO₂ to HfO₂, which should shift nothing, yet its vacuum step lies 0.26 ± 0.05 V from that of the stack with no layer, for an unknown cause. So the zero of these shifts is unsure by about that much, and those from the blank were mostly more negative than the measured ones.", "threshold_shift_of_all_cells_V": {"mean": -0.654, "standard_error": 0.082, "cells": 128, "mean_from_the_stack_with_no_layer": -0.389}, "r2SCAN": {"vacuum_step_hafnia_less_silica_eV": -1.506, "slab_gap_eV": 4.077, "highest_filled_state_shares": {"O": 0.94, "Si": 0.04, "Hf": 0.0, "Sc": 0.0, "Li": 0.02}, "lowest_empty_state_shares": {"O": 0.4, "Si": 0.0, "Hf": 0.6, "Sc": 0.0, "Li": 0.0}, "threshold_shift_V": 0.092, "largest_force_left_eV_per_angstrom": 0.119, "dopants": {"Li": {"effective_coordination_number": 2.75, "oxygen_bond_angstrom": 1.908, "share_of_its_oxygens_on_Si": 0.89, "share_of_its_oxygens_on_Hf": 0.11}, "Sc": {"effective_coordination_number": 4.7, "oxygen_bond_angstrom": 2.068, "share_of_its_oxygens_on_Si": 0.47, "share_of_its_oxygens_on_Hf": 0.65}}, "Si_O_Si_bridges": 42, "oxygens_on_one_Si": 12, "O_O_bonds": 0}, "structure_from_the_learned_potentials": {"cell_angstrom": [10.5, 10.5, 28.0], "elements": "O O O O O Si Si O Si Si Si O Si Si O O O Si O Si Si O O Si Si Si O O O O O Si O O O O O O O O Si O O O Si O O O O O O O O Si O O O Si Si O Si Si Si O Si O Si O O O O O Hf O O O Hf O Hf O O O O O O O Hf O O O Hf Hf O O O O Hf O O O O O O Hf Hf O Hf O Hf O O Hf O O Hf Hf O O Hf O Hf O Hf O Hf O Hf O O Hf O Hf O O Hf O O O O O O O Hf Hf O Sc O O Sc Sc O O O Li Li Li O Sc Li O", "tags": "1010110000001111001011010011000100110011101000010101110010110100101101102112222212121122122122212121111111122221112221122112111222121212212112111111111111111111", "positions_angstrom": [[1.245, 8.157, 8.961], [6.463, 9.793, 5.199], [8.237, 6.01, 12.148], [7.145, 3.904, 5.58], [5.377, 1.822, 13.457], [9.364, 0.753, 8.971], [5.062, 9.721, 6.037], [4.737, 3.018, 6.123], [2.286, 0.317, 6.117], [1.471, 7.931, 7.386], [6.609, 5.971, 8.472], [3.157, 4.156, 7.853], [3.27, 3.689, 15.36], [9.632, 5.894, 11.265], [10.077, 7.408, 10.82], [7.544, 1.936, 12.368], [5.326, 6.929, 8.098], [5.747, 4.28, 6.315], [4.775, 4.442, 17.512], [3.699, 2.698, 7.313], [0.421, 8.692, 10.23], [5.16, 2.417, 10.96], [3.79, 0.089, 5.481], [6.103, 2.672, 12.26], [8.681, 3.822, 6.148], [6.807, 9.943, 8.466], [9.972, 9.98, 9.801], [3.626, 5.282, 15.144], [4.597, 8.189, 5.927], [6.177, 4.528, 7.866], [0.676, 4.201, 8.492], [3.904, 2.016, 10.039], [8.748, 3.639, 7.768], [8.982, 10.395, 5.26], [0.088, 5.05, 12.244], [6.778, 5.654, 10.011], [1.889, 9.407, 6.828], [8.011, 6.479, 7.752], [9.717, 2.194, 9.722], [7.725, 0.678, 9.004], [2.199, 4.365, 9.175], [4.516, 2.015, 8.532], [2.717, 2.824, 14.119], [9.978, 0.842, 7.476], [9.97, 1.032, 5.86], [5.452, 10.163, 7.576], [8.366, 7.775, 5.437], [2.62, 3.038, 10.123], [2.732, 6.909, 7.133], [1.528, 9.2, 11.297], [0.962, 0.732, 5.253], [1.178, 1.078, 15.675], [3.267, 0.578, 10.417], [2.318, 6.157, 14.521], [9.45, 2.54, 5.501], [2.49, 1.681, 6.99], [4.075, 8.776, 11.232], [7.912, 9.303, 5.778], [5.715, 8.617, 11.23], [6.37, 9.0, 9.754], [9.066, 6.73, 6.492], [6.714, 5.727, 11.615], [4.341, 6.862, 6.788], [4.889, 5.607, 5.883], [2.962, 9.95, 11.546], [9.337, 5.275, 5.81], [9.744, 3.721, 9.025], [6.406, 9.557, 12.303], [0.046, 7.358, 6.822], [2.352, 5.604, 10.134], [9.282, 4.863, 10.056], [7.828, 9.237, 7.412], [9.618, 9.533, 21.261], [1.084, 5.044, 14.871], [3.001, 0.139, 12.996], [0.231, 0.784, 20.982], [6.95, 7.783, 22.352], [5.798, 2.533, 22.791], [4.359, 2.531, 21.272], [2.99, 9.525, 22.734], [8.994, 9.592, 19.114], [0.546, 6.034, 22.797], [4.204, 7.79, 17.088], [5.799, 6.037, 22.791], [3.84, 0.702, 17.084], [9.969, 4.393, 17.19], [6.951, 4.284, 22.357], [2.989, 6.028, 22.745], [4.205, 9.482, 19.101], [0.232, 4.282, 20.985], [9.616, 2.534, 21.264], [2.846, 7.76, 18.65], [2.953, 0.782, 20.786], [5.479, 4.281, 20.975], [2.99, 2.524, 22.75], [2.547, 6.456, 13.004], [9.617, 6.034, 21.26], [9.393, 2.569, 19.182], [0.547, 2.531, 22.801], [9.324, 6.264, 14.995], [9.397, 1.088, 16.958], [7.154, 2.978, 17.982], [9.492, 7.741, 17.003], [5.301, 2.383, 17.53], [0.291, 6.253, 16.541], [4.088, 6.09, 19.203], [2.618, 0.536, 18.71], [5.48, 7.78, 20.966], [4.362, 6.03, 21.271], [2.956, 7.769, 20.786], [8.238, 2.537, 22.729], [8.324, 7.728, 18.632], [6.857, 8.346, 17.31], [2.335, 3.619, 16.736], [1.699, 7.779, 22.371], [1.697, 4.278, 22.377], [8.206, 4.283, 20.772], [6.54, 6.596, 15.352], [5.584, 6.266, 16.971], [8.206, 0.788, 20.772], [6.947, 0.784, 22.355], [9.487, 6.113, 19.189], [8.294, 0.942, 18.554], [8.238, 9.534, 22.722], [9.966, 0.809, 14.673], [1.75, 6.045, 18.143], [8.488, 4.364, 18.624], [2.954, 4.271, 20.793], [0.548, 9.531, 22.798], [4.363, 9.53, 21.263], [1.445, 2.11, 18.566], [1.699, 0.779, 22.373], [10.472, 1.027, 12.865], [0.234, 7.784, 20.977], [3.042, 4.421, 18.6], [5.799, 9.533, 22.785], [8.238, 6.037, 22.724], [1.645, 9.339, 18.504], [8.208, 7.781, 20.77], [5.408, 10.212, 15.183], [6.396, 0.576, 17.91], [5.477, 0.783, 20.97], [0.402, 2.501, 16.917], [5.232, 9.61, 17.094], [5.816, 7.067, 11.787], [6.808, 0.266, 13.684], [9.666, 2.791, 14.929], [6.222, 4.338, 12.313], [3.851, 1.068, 14.58], [8.109, 7.821, 15.399], [4.617, 2.777, 15.688], [7.133, 5.914, 18.226], [1.791, 7.256, 15.611], [3.08, 6.987, 11.281], [1.694, 1.685, 12.943], [9.267, 1.723, 11.696], [4.078, 2.527, 19.118], [9.819, 4.596, 14.05], [1.946, 5.047, 11.915], [8.413, 9.849, 14.645]]}, "structure_after_r2SCAN": {"cell_angstrom": [10.5, 10.5, 28.0], "elements": "O O O O O Si Si O Si Si Si O Si Si O O O Si O Si Si O O Si Si Si O O O O O Si O O O O O O O O Si O O O Si O O O O O O O O Si O O O Si Si O Si Si Si O Si O Si O O O O O Hf O O O Hf O Hf O O O O O O O Hf O O O Hf Hf O O O O Hf O O O O O O Hf Hf O Hf O Hf O O Hf O O Hf Hf O O Hf O Hf O Hf O Hf O Hf O O Hf O Hf O O Hf O O O O O O O Hf Hf O Sc O O Sc Sc O O O Li Li Li O Sc Li O", "tags": "1010110000001111001011010011000100110011101000010101110010110100101101102112222212121122122122212121111111122221112221122112111222121212212112111111111111111111", "positions_angstrom": [[1.292, 8.231, 8.964], [6.463, 9.793, 5.199], [8.322, 6.132, 12.116], [7.145, 3.904, 5.58], [5.248, 2.183, 13.272], [9.342, 0.818, 8.963], [5.062, 9.721, 6.037], [4.737, 3.018, 6.123], [2.286, 0.317, 6.117], [1.471, 7.931, 7.386], [6.609, 5.971, 8.472], [3.157, 4.156, 7.853], [3.49, 4.438, 15.058], [9.688, 6.042, 11.16], [10.087, 7.572, 10.766], [7.5, 2.36, 12.308], [5.326, 6.929, 8.098], [5.747, 4.28, 6.315], [4.93, 5.369, 17.279], [3.699, 2.698, 7.313], [0.476, 8.844, 10.212], [5.212, 2.853, 10.803], [3.79, 0.089, 5.481], [6.044, 3.064, 12.177], [8.681, 3.822, 6.148], [6.807, 9.943, 8.466], [9.979, 10.072, 9.788], [3.719, 6.024, 14.757], [4.597, 8.189, 5.927], [6.177, 4.528, 7.866], [0.676, 4.201, 8.492], [3.955, 2.201, 10.041], [8.748, 3.639, 7.768], [8.982, 10.395, 5.26], [0.182, 5.279, 12.154], [6.776, 5.79, 10.033], [1.889, 9.407, 6.828], [8.011, 6.479, 7.752], [9.684, 2.264, 9.716], [7.712, 0.714, 8.96], [2.193, 4.423, 9.149], [4.516, 2.015, 8.532], [2.859, 3.507, 13.896], [9.978, 0.842, 7.476], [9.97, 1.032, 5.86], [5.452, 10.163, 7.576], [8.366, 7.775, 5.437], [2.608, 3.14, 10.139], [2.732, 6.909, 7.133], [1.581, 9.438, 11.243], [0.962, 0.732, 5.253], [1.409, 1.854, 15.503], [3.415, 0.782, 10.548], [2.358, 6.822, 14.211], [9.45, 2.54, 5.501], [2.49, 1.681, 6.99], [4.137, 9.034, 11.405], [7.912, 9.303, 5.778], [5.774, 8.888, 11.325], [6.361, 9.1, 9.794], [9.066, 6.73, 6.492], [6.755, 5.983, 11.628], [4.341, 6.862, 6.788], [4.889, 5.607, 5.883], [2.985, 10.193, 11.669], [9.337, 5.275, 5.81], [9.736, 3.773, 9.016], [6.534, 9.861, 12.32], [0.046, 7.358, 6.822], [2.36, 5.725, 10.013], [9.29, 4.964, 10.009], [7.828, 9.237, 7.412], [9.78, 10.491, 21.065], [1.139, 5.753, 14.729], [2.921, 0.47, 13.076], [0.392, 1.742, 20.785], [7.111, 8.741, 22.156], [5.96, 3.491, 22.595], [4.52, 3.49, 21.075], [3.152, 10.483, 22.538], [9.176, 10.534, 18.926], [0.708, 6.992, 22.601], [4.321, 8.711, 16.943], [5.96, 6.995, 22.595], [3.999, 1.619, 16.899], [10.137, 5.275, 16.959], [7.112, 5.242, 22.161], [3.15, 6.986, 22.549], [4.356, 10.44, 18.936], [0.393, 5.24, 20.788], [9.777, 3.492, 21.068], [2.975, 8.681, 18.468], [3.114, 1.74, 20.59], [5.64, 5.24, 20.779], [3.151, 3.482, 22.554], [2.446, 6.981, 12.66], [9.778, 6.992, 21.064], [9.548, 3.514, 19.01], [0.708, 3.489, 22.605], [9.448, 7.11, 14.778], [9.66, 1.954, 16.831], [7.354, 3.93, 17.714], [9.648, 8.627, 16.777], [5.494, 3.322, 17.284], [0.442, 7.129, 16.286], [4.252, 7.018, 18.998], [2.773, 1.497, 18.521], [5.641, 8.738, 20.77], [4.523, 6.988, 21.074], [3.118, 8.728, 20.589], [8.399, 3.495, 22.533], [8.538, 8.66, 18.442], [6.985, 9.215, 17.219], [2.599, 4.427, 16.486], [1.86, 8.737, 22.174], [1.858, 5.236, 22.181], [8.368, 5.241, 20.576], [6.662, 7.405, 15.286], [5.754, 7.214, 16.938], [8.368, 1.746, 20.576], [7.108, 1.742, 22.158], [9.7, 7.044, 18.987], [8.484, 1.891, 18.362], [8.399, 10.492, 22.526], [10.108, 1.516, 14.594], [1.937, 6.962, 17.87], [8.68, 5.29, 18.425], [3.115, 5.229, 20.597], [0.709, 10.489, 22.602], [4.525, 10.488, 21.067], [1.617, 3.091, 18.36], [1.86, 1.738, 22.176], [10.568, 1.667, 12.781], [0.396, 8.742, 20.78], [3.206, 5.32, 18.36], [5.96, 10.491, 22.588], [8.4, 6.995, 22.528], [1.819, 10.29, 18.314], [8.37, 8.739, 20.573], [5.418, 10.859, 15.083], [6.594, 1.524, 17.681], [5.638, 1.742, 20.773], [0.644, 3.412, 16.629], [5.394, 10.505, 17.02], [5.956, 7.351, 11.845], [6.787, 0.773, 13.584], [9.813, 3.503, 14.799], [6.133, 4.697, 12.377], [3.743, 1.642, 14.554], [8.231, 8.616, 15.225], [4.862, 3.596, 15.414], [7.318, 6.841, 18.152], [1.896, 8.023, 15.222], [3.048, 7.294, 10.95], [1.789, 2.327, 12.652], [9.237, 2.166, 11.652], [4.275, 3.463, 18.903], [9.831, 5.31, 13.959], [2.029, 5.356, 11.844], [8.498, 10.627, 14.57]]}, "run_times": ["melt and quench of 2 cells with the learned potential PET-MAD, 64 runs (160 atoms): 2,253 to 5,041 s each on 4 vCPUs (AMD EPYC, Intel Xeon).", "r²SCAN relaxation, 128 runs (160 atoms): 98 to 742 s each on 16 vCPUs (AMD EPYC, Intel Xeon).", "HSE06 single point, 4 runs (160 atoms): 437 to 565 s each on 16 vCPUs (AMD EPYC)."]}